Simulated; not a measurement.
{"formula": "Si3N4", "space_group": "P31c", "property": "band gap's change with temperature", "method": {"name": "the non-adiabatic theory of Allen, Heine and Cardona, with r²SCAN's electrons and harmonic phonons from displaced atoms in a supercell, and a learned potential's thermal expansion", "program": "VASP 6.6.1, with our DFT code for the Born charges, the electronic permittivity and the expansion's effect on the gap; UPET 0.3.1 for the learned potentials; phonopy 4.13.0 to test the phonons; and our own scripts for the force constants, the longest polar waves, Fröhlich's estimate and the expansion", "known_error": "In our tests on tetrahedral group IV, III–V and II–VI semiconductors, 12 slopes near 300 K were typically 12% off measurement, mostly too gentle, and 15 zero-point shifts 40% off (most against the values in Miglio et al., arXiv:2011.12765), mostly too large in size, but other crystals may err far more: in LiH the method missed nearly all of the gap's measured fall from 0 to 300 K."}, "notes": ["Each shift, and each change of the cell, is from the static crystal, whose atoms are at rest. A band edge's shift is positive upward in energy. The edges' wave vectors are the ground state's, and a real or warm crystal may order its valleys otherwise. Excitons, spin–orbit coupling and the phonons' anharmonicity are left out.", "The thermal expansion is by the quasi-harmonic approximation to first order, in the learned potential PET-OMAD, on a structure that the potential relaxed and DFT didn't. Its strains are put on the cell that is given, and DFT gives their effect on the gap.", "Such potentials' expansions are typically 10 to 20% off measurement, and sometimes far more, and they often err on which axis expands more.", "The phonons were calculated in one supercell, of 168 atoms and with one wave vector for its electrons, and interpolated to a mesh of 12×12×14, with a correction for longer polar waves.", "A broadening of the levels by 20 meV leaves the polar phonons' part of the slope unsure by about 20%, and usually too steep.", "The interpolation has the atoms' dipoles but not their quadrupoles, which overstates the piezoelectric coupling to sound, and can steepen the gap's fall by a few hundredths of a meV/K.", "Fröhlich's binding, αħω, is what the field of the polar phonons alone would give a carrier at its band edge, and is only for comparison. Its mass is the square of the mean of √m over directions and over the edge's bands, a polar phonon's energy from the edge.", "The gap at 300 K is the ground state's gap plus the shift, so it has that gap's error.", "The remaining notes are on the crystal's structure and ground state.", "The gap in r²SCAN is typically 20 to 30% too narrow, by our tests."], "caution": "Some of these results are doubtful; see the notes after them.", "values": {"slope_at_300_K_meV_per_K": -0.4, "zero_point_shift_meV": -533, "shift_at_300_K_meV": -587, "change_from_0_to_300_K_meV": -54, "band_gap_at_300_K_in_r²SCAN_eV": 4.75, "by_vibrations_at_a_fixed_lattice": {"slope_at_300_K_meV_per_K": -0.39, "zero_point_shift_meV": -519, "shift_at_300_K_meV": -573}, "by_thermal_expansion": {"slope_at_300_K_meV_per_K": -0.01, "zero_point_shift_meV": -14, "shift_at_300_K_meV": -14}, "valence_edge_at_a_fixed_lattice": {"at": "M", "slope_at_300_K_meV_per_K": 0.17, "zero_point_shift_meV": 289, "shift_at_300_K_meV": 313}, "conduction_edge_at_a_fixed_lattice": {"at": "Γ", "slope_at_300_K_meV_per_K": -0.22, "zero_point_shift_meV": -230, "shift_at_300_K_meV": -259}, "frohlich_coupling": {"hole": 2.3, "electron": 1.1}, "frohlich_binding_meV": {"hole": 278, "electron": 138}, "frohlich_mass_m_e": {"hole": 3.2, "electron": 0.8}, "mean_electronic_permittivity": 4.0, "mean_static_permittivity": 7.7, "mean_polar_phonon_meV": 120, "mean_phonon_meV": 78, "rms_displacement_along_one_axis_pm": {"N": {"0 K": 4.8, "300 K": 5.9}, "Si": {"0 K": 3.8, "300 K": 5.0}}, "volume_change_in_a_learned_potential_percent": {"0 K": 0.75, "300 K": 0.78}, "axes_change_at_300_K_in_a_learned_potential_percent": {"a": 0.26, "c": 0.25}}, "measured": ["Measured on Si3N4 (P63/m): electronic permittivity 4.", "Measured on Si3N4 (phase not stated): electronic permittivity 4.", "Measured on Si3N4 (amorphous): electronic permittivity 3.8.", "Measured: optical gap 5.6 eV (powder, diffuse reflectance edge).", "Measured: static permittivity 7.68 (α, CVD, at 35 GHz, density 3.15 g/cm3)."], "structure": {"cell": {"a": 7.752, "c": 5.619}, "sites": [["Si", "6c", 0.082, 0.5125, 0], ["Si", "6c", 0.0863, 0.8328, 0.2922], ["N", "2a", 0, 0, 0.2928], ["N", "2b", "1/3", "2/3", 0.9445], ["N", "6c", 0.0034, 0.6852, 0.0386], ["N", "6c", 0.0455, 0.3902, 0.2727]], "relaxed_in": "r²SCAN", "starting_structure": "a calculated one from the Materials Project"}, "ground_state": {"method": "r²SCAN", "program": "our DFT code", "energy_above_hull_meV_per_atom": 0, "band_gap_eV": 5.34, "magnetic_order": "none"}, "notes_on_the_results": {"notes": ["A second learned potential, PET-MAD, gives its own expansion, likewise of a structure that it relaxed, which moves the gap by −19 meV at 0 K and −20 meV at 300 K, with a slope of −0.013 meV/K.", "Halving that mesh moves the shifts at 0 and 300 K by 7 and 6 meV, and the slope by 0.01 meV/K.", "Another valley lies close to the valence edge, and may shift differently.", "In VASP's runs for the vibrations, the gap between the wave vectors of the ground state's edges is 5.33 eV before any shift."]}, "run_times": {"this_property": ["Our DFT code, r²SCAN single point (28 atoms, 36 k-points): 7 s on 4 vCPUs (AMD EPYC).", "Our DFT code, r²SCAN single point, 7 runs (28 atoms, 175 k-points): 5 to 13 s each on 16 vCPUs, summing to 65 s.", "Our DFT code, r²SCAN DFPT permittivity and Born charges with their ground state (28 atoms, 36 k-points, 4×4×4 k-mesh for the field's response in a reduced basis): 3.3 min on 16 vCPUs (Intel Xeon).", "The learned potential PET-OMAD, relaxation, and quasi-harmonic phonons in supercells (28-atom unit cell): 7.7 min on 4 vCPUs (AMD EPYC).", "Our DFT code, r²SCAN single point with band energies, 8 runs (28 atoms, 36 k-points): from 6 s to 10 s (both of those: bands at 24 k-points) on 16 vCPUs (AMD EPYC), summing to 57 s.", "Our DFT code, r²SCAN single point with band energies, 2 runs (28 atoms, 36 k-points): 8 s (bands at 1 k-point) and 17 s (bands at 21 k-points) on 4 vCPUs (AMD EPYC).", "The learned potential PET-MAD, relaxation, and quasi-harmonic phonons in supercells (28-atom unit cell): 8.5 min on 4 vCPUs (AMD EPYC)."]}}